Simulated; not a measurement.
{"formula": "LaGdH2Cl4", "space_group": "P-6m2", "property": "magnetic ground state among collinear orders", "method": {"name": "r²SCAN+rVV10", "program": "dft", "known_error": "On compounds whose moments are Gd's in our tests, it told rightly whether a magnet has a net moment or is an antiferromagnet in 74 of 88, and gave a net moment to 14 of the 68 antiferromagnets. Its competing phases and elements may have used any of our builds. Put on one zero, their energies agreed within 0.13 meV per atom in nine of ten, but about one magnetic run in fifty ended in another state."}, "notes": ["The moments are spins alone, and a site's is that within a sphere whose radius is about 0.4 of its atom's shortest bond.", "The gap of a halide in r²SCAN+rVV10 is typically 25 to 35% too narrow, by our tests.", "The nearest spins form triangles, whose three spins can't all be opposed. So a non-collinear order, which this search leaves out, may be lower."], "caution": "Some of these results are doubtful; see the notes after them.", "values": {"magnetic_order": "antiferromagnetic", "kind_of_order_is_decided_in_this_method": true, "net_moment_μB_per_formula_unit": 0.0, "site_moments_μB": {"Gd": [6.86, -6.86]}, "list_of_orders": [{"order": "the ground state's order (spins opposed in 2/3 of the Gd–Gd pairs at 3.91 Å, 1/3 at 6.77 Å and all at 12.90 Å)", "energy_meV_per_magnetic_atom": -3.3}, {"order": "spins opposed in 2/3 of the Gd–Gd pairs at 3.91 Å, 2/3 at 6.77 Å and none at 12.90 Å", "energy_meV_per_magnetic_atom": -3.3}, {"order": "spins opposed in 2/3 of the Gd–Gd pairs at 3.91 Å, 2/3 at 6.77 Å and all at 12.90 Å", "energy_meV_per_magnetic_atom": -3.3}, {"order": "spins opposed in none of the Gd–Gd pairs at 3.91 Å, none at 6.77 Å and all at 12.90 Å", "energy_meV_per_magnetic_atom": 0.0}, {"order": "parallel spins", "energy_meV_per_magnetic_atom": 0}]}, "structure": {"cell": {"a": 3.911, "c": 12.896}, "sites": [["La", "1a", 0, 0, 0], ["Gd", "1b", 0, 0, 0.5], ["H", "1c", "1/3", "2/3", 0], ["H", "1f", "2/3", "1/3", 0.5], ["Cl", "2h", "1/3", "2/3", 0.3669], ["Cl", "2i", "2/3", "1/3", 0.1416]], "relaxed_in": "r²SCAN+rVV10", "starting_structure": "a calculated one from the Open Quantum Materials Database"}, "ground_state": {"method": "r²SCAN+rVV10", "program": "dft", "energy_above_hull_meV_per_atom": 32}, "notes_on_the_results": {"notes": ["By their coarse meshes of k-points, the list's energies can be several meV off.", "Spins are opposed in 2/3 of the Gd–Gd pairs at 3.91 Å.", "This is the lowest state found from five collinear starts. The list's distances and energies, per Gd, are from rougher runs with fewer k-points, on the structure relaxed from parallel spins. With the full k-points, and relaxed only where that promised a gain, this state lies 3.3 meV per Gd below parallel spins. Relaxing this order promised next to no gain, so its structure is the one to which the parallel start relaxed."]}}